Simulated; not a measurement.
{"material": "amorphous HfO₂ on Ge", "family": "amorphous insulators on silicon, germanium and other cubic channels", "design": {"channel": "Ge", "host": "Hf", "guest": null, "share": 0.1, "nitrogen": 0}, "what": "one periodic stack of amorphous HfO₂ and Ge(001), with two interfaces", "formula": "Hf41Ge88O98", "method": "A stack is periodic, with two abrupt interfaces on Ge(001), and has no native oxide, interlayer, hydrogen or fixed charge. The insulator has just enough extra anions to take the electrons of the faces' cut bonds. The insulator was melted and quenched between the faces by the learned potential PET-MAD, with every mass set to 25 u, under restraints that keep the channel whole, its back bonds free of anions, the anions apart and the film unpolarised. Then r²SCAN relaxed it for up to about eight steps at one k-point, with the channel's inner planes held, and lined up the two sides by the potentials at their atoms. The insulator's edges are medians over 6 cells of the glass alone, which PET-MAD quenched and r²SCAN relaxed. They are from PBE0 with 1/ε∞ of exact exchange, in one snapshot of PET-MAD's zero-point and 300 K vibrations. The channel's edges are HSE06's at r²SCAN's lattice, with the valence edge raised as spin–orbit coupling raises r²SCAN's. The code is our DFT code, but for the channel's lattice and spin–orbit shift and the glass's ε∞, which are VASP's.", "check_against_measurements": {"summary": "This method failed its check, against internal photoemission from one group on 12 channels and photoemission from seven groups on silicon. Between channels, a change in the insulator's conduction edge over the channel's valence edge was 0.68 eV off (root mean square), where 0.5 was allowed and predicting no change gives 0.70. A change of insulator was 0.69 eV off for electrons, against 0.64, and 0.87 for holes, against 0.92. Without silica, both were about twice as far off as predicting no change. Against internal photoemission, the conduction edges of insulators other than silica lay 0.5 eV too low on silicon, on average, and 0.5 eV too high on germanium. Barriers for holes were 0.7 eV too high on average, and Al₂O₃'s and HfO₂'s on silicon 0.9 to 2.3 eV too high. Nine of the alloy channels weren't compared, SiGe among them. The channel's gap, which the barrier for electrons subtracts, is unchecked, as are the density, the permittivity and the bonds.", "properties": {}}, "caveats": ["The potential feels no long-range field, and it sets where the ions near the interface end up, and so the interface's dipole. Melting eight pairs again in r²SCAN moved their mean barriers by up to 0.7 eV, and the standard errors leave that out.", "A stack has a gap if r²SCAN gives it over 0.3 eV at its one k-point. The others are averaged in, and the mean is unsound if they are the majority.", "By our own rule, a cell is partly crystallised if its cations' strongest Bragg peak is over half a perfect crystal's. Glassy ones have 0.15 to 0.4 of it, and some lie between.", "The hybrid's gaps of these glasses can miss those of real films by about 2 eV either way. Silica's is 9.9 eV against a measured 8.9 (Afanas'ev and Stesmans, 2000)."], "against_photoemission": "In this design's mean, the insulator's conduction edge over the channel's valence edge is 0.64 eV above one group's measured value, and the barrier for holes is within 0.1 eV of what follows from that group's gap of the insulator.", "this_stack": {"electron_barrier_ev": 2.356, "hole_barrier_ev": 3.259, "r2scan_gap_at_one_k_point_ev": 0.926}, "mean_of_all_stacks": {"electron_barrier_ev": 2.696, "hole_barrier_ev": 2.919, "percent_with_a_gap": 90.0}, "partly_crystallised": false, "strongest_bragg_peak_of_the_cations": 0.312, "mean_atom_of_the_channel_faces": {"bonds_to_insulator_anions": 2.0, "bonds_to_insulator_cations": 0.0, "bonds_along_the_face": 0.0, "share_with_under_four_bonds": 0.062}, "largest_force_left_ev_angstrom": 0.08, "quench_ps": 13.8, "structure_from_learned_potential": {"lattice_angstrom": [[11.361, 0.0, 0.0], [0.0, 11.361, 0.0], [0.0, 0.0, 30.962]], "sites_fractional": [["Ge", 0.9874, 0.9697, 0.4664], ["Ge", 0.2749, 0.2528, 0.4587], ["Ge", 0.0374, 0.5008, 0.4605], ["Ge", 0.2423, 0.7151, 0.4572], ["Ge", 0.5369, 0.011, 0.4577], ["Ge", 0.7598, 0.2167, 0.4641], ["Ge", 0.4744, 0.4682, 0.4544], ["Ge", 0.7875, 0.7465, 0.4525], ["Ge", 0.1349, 0.361, 0.4125], ["Ge", 0.3859, 0.115, 0.4142], ["Ge", 0.1326, 0.8706, 0.4179], ["Ge", 0.3734, 0.6101, 0.4076], ["Ge", 0.6403, 0.3661, 0.4189], ["Ge", 0.8848, 0.1082, 0.4141], ["Ge", 0.6367, 0.8645, 0.4126], ["Ge", 0.8957, 0.6076, 0.4104], ["Ge", 0.9992, 0.2449, 0.3687], ["Ge", 0.2512, 0.9981, 0.3696], ["Ge", 0.0066, 0.7523, 0.3679], ["Ge", 0.244, 0.4929, 0.3645], ["Ge", 0.5066, 0.2499, 0.3695], ["Ge", 0.7514, 0.9973, 0.3666], ["Ge", 0.5003, 0.7474, 0.3679], ["Ge", 0.7508, 0.4961, 0.3688], ["Ge", 0.125, 0.125, 0.3211], ["Ge", 0.375, 0.375, 0.3211], ["Ge", 0.125, 0.625, 0.3211], ["Ge", 0.375, 0.875, 0.3211], ["Ge", 0.625, 0.125, 0.3211], ["Ge", 0.875, 0.375, 0.3211], ["Ge", 0.625, 0.625, 0.3211], ["Ge", 0.875, 0.875, 0.3211], ["Ge", 0.0, 0.0, 0.2752], ["Ge", 0.25, 0.25, 0.2752], ["Ge", 0.0, 0.5, 0.2752], ["Ge", 0.25, 0.75, 0.2752], ["Ge", 0.5, 0.0, 0.2752], ["Ge", 0.75, 0.25, 0.2752], ["Ge", 0.5, 0.5, 0.2752], ["Ge", 0.75, 0.75, 0.2752], ["Ge", 0.125, 0.375, 0.2293], ["Ge", 0.375, 0.125, 0.2293], ["Ge", 0.125, 0.875, 0.2293], ["Ge", 0.375, 0.625, 0.2293], ["Ge", 0.625, 0.375, 0.2293], ["Ge", 0.875, 0.125, 0.2293], ["Ge", 0.625, 0.875, 0.2293], ["Ge", 0.875, 0.625, 0.2293], ["Ge", 0.0, 0.25, 0.1835], ["Ge", 0.25, 0.0, 0.1835], ["Ge", 0.0, 0.75, 0.1835], ["Ge", 0.25, 0.5, 0.1835], ["Ge", 0.5, 0.25, 0.1835], ["Ge", 0.75, 0.0, 0.1835], ["Ge", 0.5, 0.75, 0.1835], ["Ge", 0.75, 0.5, 0.1835], ["Ge", 0.125, 0.125, 0.1376], ["Ge", 0.375, 0.375, 0.1376], ["Ge", 0.125, 0.625, 0.1376], ["Ge", 0.375, 0.875, 0.1376], ["Ge", 0.625, 0.125, 0.1376], ["Ge", 0.875, 0.375, 0.1376], ["Ge", 0.625, 0.625, 0.1376], ["Ge", 0.875, 0.875, 0.1376], ["Ge", 1.0, 0.0051, 0.0917], ["Ge", 0.2418, 0.2587, 0.09], ["Ge", 0.9983, 0.507, 0.0893], ["Ge", 0.2483, 0.7464, 0.0907], ["Ge", 0.4961, 0.0073, 0.0936], ["Ge", 0.7436, 0.257, 0.0892], ["Ge", 0.4977, 0.5054, 0.0896], ["Ge", 0.7407, 0.7607, 0.0902], ["Ge", 0.1357, 0.3991, 0.0403], ["Ge", 0.3747, 0.1323, 0.0491], ["Ge", 0.1242, 0.8778, 0.0473], ["Ge", 0.3636, 0.6178, 0.0416], ["Ge", 0.6236, 0.3892, 0.0405], ["Ge", 0.8894, 0.1466, 0.0467], ["Ge", 0.6064, 0.8863, 0.0434], ["Ge", 0.8688, 0.6404, 0.0459], ["Ge", 0.9733, 0.3042, 0.999], ["Ge", 0.2611, 0.9952, 0.0058], ["Ge", 0.978, 0.7806, 0.001], ["Ge", 0.267, 0.4918, 0.9831], ["Ge", 0.4877, 0.2592, 0.0], ["Ge", 0.8102, 0.0224, 0.9912], ["Ge", 0.4548, 0.7822, 0.0013], ["Ge", 0.7595, 0.5165, 0.9947], ["O", 0.474, 0.315, 0.5836], ["O", 0.5091, 0.069, 0.7973], ["O", 0.2219, 0.3634, 0.9069], ["O", 0.9974, 0.0198, 0.5201], ["O", 0.3838, 0.4672, 0.8655], ["O", 0.412, 0.8586, 0.8207], ["Hf", 0.2798, 0.1368, 0.6683], ["Hf", 0.5482, 0.8998, 0.7859], ["O", 0.4633, 0.76, 0.655], ["Hf", 0.6624, 0.7419, 0.9141], ["O", 0.2608, 0.1304, 0.819], ["O", 0.0012, 0.2564, 0.944], ["O", 0.5015, 0.1352, 0.6703], ["O", 0.5008, 0.5557, 0.5907], ["O", 0.3684, 0.3467, 0.9738], ["O", 0.0254, 0.5427, 0.8689], ["O", 0.0196, 0.7071, 0.9532], ["O", 0.9194, 0.5185, 0.6795], ["O", 0.8123, 0.5256, 0.8426], ["O", 0.4973, 0.0078, 0.6045], ["O", 0.714, 0.9117, 0.9065], ["O", 0.0682, 0.5964, 0.7809], ["O", 0.558, 0.3043, 0.7314], ["Hf", 0.6751, 0.19, 0.7021], ["O", 0.2854, 0.5718, 0.5679], ["O", 0.2061, 0.1853, 0.5027], ["Hf", 0.2498, 0.7939, 0.8316], ["O", 0.529, 0.844, 0.7267], ["Hf", 0.7449, 0.6695, 0.8122], ["Hf", 0.8047, 0.8993, 0.6716], ["O", 0.3244, 0.7588, 0.5018], ["O", 0.6273, 0.1347, 0.4683], ["O", 0.3352, 0.312, 0.6559], ["O", 0.7737, 0.0923, 0.8625], ["O", 0.7604, 0.6726, 0.5014], ["O", 0.8796, 0.887, 0.9782], ["O", 0.4014, 0.3393, 0.7908], ["Hf", 0.9849, 0.1126, 0.6642], ["O", 0.5066, 0.9789, 0.8949], ["O", 0.3292, 0.1605, 0.902], ["Hf", 0.8849, 0.2111, 0.8907], ["Hf", 0.2101, 0.8491, 0.6844], ["O", 0.534, 0.7412, 0.9551], ["Hf", 0.4786, 0.6674, 0.7118], ["O", 0.9123, 0.2933, 0.829], ["O", 0.6433, 0.6218, 0.683], ["O", 0.6613, 0.8585, 0.6322], ["Hf", 0.5178, 0.9426, 0.6674], ["O", 0.0135, 0.4438, 0.5129], ["Hf", 0.8069, 0.628, 0.7056], ["O", 0.2404, 0.9477, 0.8646], ["O", 0.2144, 0.3626, 0.5731], ["Hf", 0.3925, 0.0489, 0.8557], ["O", 0.4044, 0.5312, 0.7494], ["Hf", 0.5992, 0.6762, 0.6194], ["O", 0.0077, 0.6658, 0.5722], ["Hf", 0.0595, 0.4107, 0.6918], ["O", 0.8737, 0.0117, 0.6274], ["Hf", 0.1054, 0.0299, 0.8279], ["O", 0.5384, 0.7691, 0.5656], ["Hf", 0.0354, 0.6544, 0.6427], ["O", 0.8241, 0.7359, 0.8806], ["O", 0.5064, 0.5627, 0.4973], ["O", 0.8961, 0.7734, 0.8079], ["Hf", 0.1659, 0.1967, 0.9225], ["O", 0.2991, 0.6217, 0.8132], ["O", 0.0034, 0.891, 0.8728], ["O", 0.4225, 0.5113, 0.6707], ["O", 0.6893, 0.8537, 0.8176], ["O", 0.5494, 0.4285, 0.9222], ["Hf", 0.1164, 0.5169, 0.5591], ["O", 0.7975, 0.1102, 0.944], ["Hf", 0.2207, 0.267, 0.7813], ["Hf", 0.3726, 0.4355, 0.6088], ["O", 0.5776, 0.6545, 0.778], ["O", 0.7341, 0.5826, 0.9411], ["O", 0.7926, 0.9025, 0.5543], ["Hf", 0.469, 0.5267, 0.8113], ["O", 0.9266, 0.012, 0.8015], ["O", 0.7615, 0.3205, 0.9013], ["Hf", 0.4196, 0.325, 0.9069], ["O", 0.6854, 0.1012, 0.572], ["O", 0.9996, 0.1681, 0.593], ["O", 0.6094, 0.6392, 0.8635], ["O", 0.8078, 0.7953, 0.7298], ["Hf", 0.5613, 0.1852, 0.6091], ["O", 0.08, 0.1535, 0.7757], ["Hf", 0.3971, 0.3702, 0.7139], ["O", 0.1494, 0.399, 0.8193], ["Hf", 0.2148, 0.5893, 0.7487], ["O", 0.1344, 0.0193, 0.6745], ["O", 0.1331, 0.8749, 0.7923], ["O", 0.9262, 0.9851, 0.7102], ["Hf", 0.2047, 0.5065, 0.8658], ["O", 0.8304, 0.2022, 0.514], ["O", 0.9794, 0.3647, 0.7512], ["Hf", 0.8664, 0.0802, 0.5603], ["O", 0.7518, 0.6497, 0.5906], ["Hf", 0.8331, 0.9146, 0.8538], ["O", 0.0701, 0.4869, 0.6197], ["O", 0.882, 0.7411, 0.6547], ["O", 0.868, 0.4098, 0.9819], ["Hf", 0.9607, 0.4741, 0.808], ["O", 0.6747, 0.0103, 0.697], ["O", 0.1789, 0.0828, 0.9697], ["O", 0.722, 0.1983, 0.7715], ["Hf", 0.8494, 0.7332, 0.5513], ["O", 0.6866, 0.2565, 0.6443], ["O", 0.1666, 0.7675, 0.633], ["Hf", 0.9056, 0.2024, 0.7715], ["O", 0.8248, 0.5663, 0.7651], ["O", 0.0674, 0.7849, 0.7141], ["O", 0.6605, 0.9821, 0.0001], ["Hf", 0.6111, 0.9339, 0.5639], ["Hf", 0.5638, 0.2506, 0.7993], ["O", 0.3064, 0.7326, 0.7249], ["O", 0.2638, 0.1236, 0.6035], ["O", 0.1409, 0.572, 0.6896], ["Hf", 0.1602, 0.201, 0.5646], ["Hf", 0.6344, 0.0861, 0.9095], ["O", 0.3087, 0.2057, 0.7287], ["O", 0.5368, 0.197, 0.9503], ["O", 0.5252, 0.9542, 0.5094], ["O", 0.1031, 0.2493, 0.6703], ["O", 0.8657, 0.2018, 0.7038], ["O", 0.3463, 0.9691, 0.6822], ["Hf", 0.4239, 0.656, 0.5397], ["O", 0.3696, 0.3681, 0.4776], ["O", 0.1842, 0.6966, 0.8794], ["O", 0.3544, 0.8898, 0.9798], ["Hf", 0.9647, 0.8629, 0.7577], ["O", 0.0567, 0.1386, 0.8768], ["O", 0.2148, 0.4089, 0.7338], ["O", 0.1425, 0.6085, 0.4824], ["Hf", 0.6855, 0.4676, 0.8871], ["Hf", 0.0032, 0.7146, 0.8913], ["O", 0.9012, 0.8381, 0.4769], ["O", 0.6036, 0.4131, 0.826], ["O", 0.5265, 0.2051, 0.8645]]}, "structure_after_r2scan": {"lattice_angstrom": [[11.361, 0.0, 0.0], [0.0, 11.361, 0.0], [0.0, 0.0, 30.962]], "sites_fractional": [["Ge", 0.9834, 0.9689, 0.4665], ["Ge", 0.2715, 0.2521, 0.4573], ["Ge", 0.0307, 0.5016, 0.4583], ["Ge", 0.2365, 0.7134, 0.4569], ["Ge", 0.5323, 0.0124, 0.4566], ["Ge", 0.7508, 0.2144, 0.4633], ["Ge", 0.4691, 0.4672, 0.4543], ["Ge", 0.784, 0.7489, 0.4514], ["Ge", 0.1314, 0.3611, 0.4122], ["Ge", 0.3828, 0.1155, 0.4134], ["Ge", 0.1308, 0.8712, 0.4187], ["Ge", 0.3706, 0.6101, 0.408], ["Ge", 0.638, 0.3688, 0.4199], ["Ge", 0.8802, 0.1076, 0.4148], ["Ge", 0.6337, 0.8668, 0.4128], ["Ge", 0.8915, 0.6109, 0.4096], ["Ge", 0.997, 0.2432, 0.368], ["Ge", 0.2496, 0.9974, 0.3686], ["Ge", 0.0062, 0.7531, 0.3674], ["Ge", 0.2427, 0.4923, 0.364], ["Ge", 0.5063, 0.2503, 0.3693], ["Ge", 0.7504, 0.9964, 0.3661], ["Ge", 0.4989, 0.7465, 0.3674], ["Ge", 0.7488, 0.4957, 0.368], ["Ge", 0.125, 0.125, 0.3211], ["Ge", 0.375, 0.375, 0.3211], ["Ge", 0.125, 0.625, 0.3211], ["Ge", 0.375, 0.875, 0.3211], ["Ge", 0.625, 0.125, 0.3211], ["Ge", 0.875, 0.375, 0.3211], ["Ge", 0.625, 0.625, 0.3211], ["Ge", 0.875, 0.875, 0.3211], ["Ge", 0.0, 0.0, 0.2752], ["Ge", 0.25, 0.25, 0.2752], ["Ge", 0.0, 0.5, 0.2752], ["Ge", 0.25, 0.75, 0.2752], ["Ge", 0.5, 0.0, 0.2752], ["Ge", 0.75, 0.25, 0.2752], ["Ge", 0.5, 0.5, 0.2752], ["Ge", 0.75, 0.75, 0.2752], ["Ge", 0.125, 0.375, 0.2293], ["Ge", 0.375, 0.125, 0.2293], ["Ge", 0.125, 0.875, 0.2293], ["Ge", 0.375, 0.625, 0.2293], ["Ge", 0.625, 0.375, 0.2293], ["Ge", 0.875, 0.125, 0.2293], ["Ge", 0.625, 0.875, 0.2293], ["Ge", 0.875, 0.625, 0.2293], ["Ge", 0.0, 0.25, 0.1835], ["Ge", 0.25, 0.0, 0.1835], ["Ge", 0.0, 0.75, 0.1835], ["Ge", 0.25, 0.5, 0.1835], ["Ge", 0.5, 0.25, 0.1835], ["Ge", 0.75, 0.0, 0.1835], ["Ge", 0.5, 0.75, 0.1835], ["Ge", 0.75, 0.5, 0.1835], ["Ge", 0.125, 0.125, 0.1376], ["Ge", 0.375, 0.375, 0.1376], ["Ge", 0.125, 0.625, 0.1376], ["Ge", 0.375, 0.875, 0.1376], ["Ge", 0.625, 0.125, 0.1376], ["Ge", 0.875, 0.375, 0.1376], ["Ge", 0.625, 0.625, 0.1376], ["Ge", 0.875, 0.875, 0.1376], ["Ge", 0.9992, 0.0049, 0.0926], ["Ge", 0.2411, 0.2578, 0.0907], ["Ge", 0.9978, 0.5054, 0.0897], ["Ge", 0.2468, 0.7463, 0.0913], ["Ge", 0.4956, 0.0076, 0.0942], ["Ge", 0.7423, 0.2568, 0.0898], ["Ge", 0.4967, 0.5061, 0.0902], ["Ge", 0.7407, 0.7603, 0.0908], ["Ge", 0.1323, 0.3933, 0.0407], ["Ge", 0.3721, 0.1302, 0.0493], ["Ge", 0.1207, 0.8768, 0.0478], ["Ge", 0.3599, 0.615, 0.0429], ["Ge", 0.619, 0.3862, 0.0406], ["Ge", 0.8832, 0.1403, 0.0477], ["Ge", 0.6023, 0.8829, 0.0451], ["Ge", 0.8669, 0.6379, 0.0465], ["Ge", 0.9697, 0.2969, 0.0011], ["Ge", 0.2579, 0.9932, 0.0068], ["Ge", 0.9739, 0.7787, 0.0022], ["Ge", 0.2623, 0.4895, 0.9845], ["Ge", 0.4815, 0.2582, 0.0004], ["Ge", 0.8017, 0.0186, 0.9921], ["Ge", 0.4512, 0.7795, 0.0038], ["Ge", 0.7577, 0.5107, 0.9966], ["O", 0.4606, 0.3116, 0.5839], ["O", 0.4974, 0.0687, 0.7972], ["O", 0.2106, 0.3618, 0.908], ["O", 0.994, 0.0223, 0.5205], ["O", 0.3715, 0.4643, 0.8653], ["O", 0.4008, 0.8588, 0.8195], ["Hf", 0.2608, 0.1342, 0.6674], ["Hf", 0.5373, 0.9002, 0.7853], ["O", 0.4494, 0.7573, 0.6544], ["Hf", 0.6587, 0.7379, 0.9169], ["O", 0.2479, 0.1302, 0.8192], ["O", 0.9923, 0.2493, 0.9459], ["O", 0.4894, 0.1334, 0.6698], ["O", 0.4865, 0.5528, 0.5909], ["O", 0.3614, 0.3436, 0.9747], ["O", 0.0135, 0.5414, 0.8691], ["O", 0.0159, 0.7071, 0.954], ["O", 0.9049, 0.5148, 0.6791], ["O", 0.7997, 0.5248, 0.8425], ["O", 0.486, 0.0047, 0.6041], ["O", 0.7025, 0.9098, 0.9077], ["O", 0.0536, 0.5921, 0.7809], ["O", 0.5432, 0.302, 0.731], ["Hf", 0.6606, 0.188, 0.7018], ["O", 0.2706, 0.5633, 0.5673], ["O", 0.2009, 0.1815, 0.5005], ["Hf", 0.2402, 0.7923, 0.8314], ["O", 0.5147, 0.8406, 0.7268], ["Hf", 0.7295, 0.6667, 0.8118], ["Hf", 0.7895, 0.8964, 0.6721], ["O", 0.3111, 0.7578, 0.5033], ["O", 0.6133, 0.1416, 0.4683], ["O", 0.3166, 0.3087, 0.655], ["O", 0.7624, 0.0913, 0.8638], ["O", 0.7509, 0.6721, 0.4995], ["O", 0.8705, 0.8818, 0.98], ["O", 0.3881, 0.3392, 0.7899], ["Hf", 0.9691, 0.1083, 0.6639], ["O", 0.4939, 0.9781, 0.8948], ["O", 0.3185, 0.1588, 0.9018], ["Hf", 0.875, 0.2086, 0.8917], ["Hf", 0.1943, 0.8466, 0.6837], ["O", 0.5293, 0.7379, 0.9575], ["Hf", 0.4636, 0.6664, 0.7111], ["O", 0.8996, 0.2898, 0.8292], ["O", 0.6289, 0.6193, 0.6826], ["O", 0.6474, 0.8555, 0.6329], ["Hf", 0.5029, 0.9408, 0.667], ["O", 0.0004, 0.4429, 0.5101], ["Hf", 0.7924, 0.6246, 0.7051], ["O", 0.2296, 0.9453, 0.8646], ["O", 0.1943, 0.3515, 0.5711], ["Hf", 0.3811, 0.0473, 0.8552], ["O", 0.3869, 0.5292, 0.7472], ["Hf", 0.5863, 0.6739, 0.6186], ["O", 0.9935, 0.6571, 0.5717], ["Hf", 0.0454, 0.4071, 0.6908], ["O", 0.857, 0.0078, 0.6278], ["Hf", 0.0928, 0.0267, 0.8286], ["O", 0.523, 0.7676, 0.5658], ["Hf", 0.0185, 0.647, 0.6403], ["O", 0.819, 0.7359, 0.8838], ["O", 0.4938, 0.5618, 0.4981], ["O", 0.8812, 0.77, 0.8091], ["Hf", 0.1562, 0.1938, 0.9233], ["O", 0.2847, 0.6171, 0.8123], ["O", 0.993, 0.8902, 0.8732], ["O", 0.4075, 0.5054, 0.6692], ["O", 0.676, 0.8523, 0.8181], ["O", 0.5396, 0.423, 0.9223], ["Hf", 0.103, 0.5063, 0.5578], ["O", 0.7863, 0.1073, 0.9453], ["Hf", 0.2043, 0.2627, 0.7803], ["Hf", 0.3578, 0.4317, 0.608], ["O", 0.5614, 0.6481, 0.7791], ["O", 0.7276, 0.5761, 0.9434], ["O", 0.7818, 0.8995, 0.5537], ["Hf", 0.45, 0.5182, 0.8091], ["O", 0.9135, 0.0084, 0.8024], ["O", 0.7615, 0.3265, 0.904], ["Hf", 0.408, 0.323, 0.9068], ["O", 0.6739, 0.0978, 0.5719], ["O", 0.9856, 0.1628, 0.5936], ["O", 0.6058, 0.6404, 0.8664], ["O", 0.793, 0.791, 0.7306], ["Hf", 0.5495, 0.182, 0.6085], ["O", 0.0658, 0.149, 0.7758], ["Hf", 0.3812, 0.3668, 0.7126], ["O", 0.1365, 0.3945, 0.8197], ["Hf", 0.1981, 0.5893, 0.7471], ["O", 0.118, 0.0144, 0.6738], ["O", 0.1198, 0.8709, 0.7938], ["O", 0.912, 0.9812, 0.7107], ["Hf", 0.1919, 0.5034, 0.8656], ["O", 0.8195, 0.1974, 0.5138], ["O", 0.9647, 0.3613, 0.7513], ["Hf", 0.8544, 0.0765, 0.5599], ["O", 0.74, 0.6531, 0.5895], ["Hf", 0.8212, 0.9112, 0.8548], ["O", 0.0572, 0.4784, 0.6194], ["O", 0.8703, 0.7385, 0.6561], ["O", 0.8693, 0.4075, 0.9855], ["Hf", 0.9468, 0.471, 0.8083], ["O", 0.6594, 0.0073, 0.6983], ["O", 0.1754, 0.0804, 0.9706], ["O", 0.7085, 0.1972, 0.7717], ["Hf", 0.8395, 0.7307, 0.5491], ["O", 0.6738, 0.2537, 0.6441], ["O", 0.1478, 0.7632, 0.6331], ["Hf", 0.8916, 0.2004, 0.7714], ["O", 0.8092, 0.5636, 0.7647], ["O", 0.0585, 0.7831, 0.7173], ["O", 0.6525, 0.978, 0.0012], ["Hf", 0.5995, 0.9308, 0.5632], ["Hf", 0.5516, 0.25, 0.7989], ["O", 0.2927, 0.7314, 0.7239], ["O", 0.2476, 0.1192, 0.6026], ["O", 0.1245, 0.5694, 0.6885], ["Hf", 0.1444, 0.1886, 0.5615], ["Hf", 0.6228, 0.0821, 0.9101], ["O", 0.2939, 0.2023, 0.7281], ["O", 0.5281, 0.1928, 0.9511], ["O", 0.5186, 0.9538, 0.5084], ["O", 0.0886, 0.2432, 0.6718], ["O", 0.8511, 0.1986, 0.7038], ["O", 0.3311, 0.9671, 0.6813], ["Hf", 0.4092, 0.6528, 0.54], ["O", 0.365, 0.3667, 0.4774], ["O", 0.1753, 0.6939, 0.8791], ["O", 0.3503, 0.886, 0.9817], ["Hf", 0.9495, 0.86, 0.7586], ["O", 0.0465, 0.1363, 0.8776], ["O", 0.1985, 0.4071, 0.7333], ["O", 0.1351, 0.607, 0.4813], ["Hf", 0.6744, 0.4659, 0.8874], ["Hf", 0.9958, 0.7136, 0.8922], ["O", 0.8973, 0.8373, 0.4783], ["O", 0.5897, 0.4111, 0.8266], ["O", 0.5146, 0.2041, 0.8643]]}, "definitions": "The barrier for holes is the channel's valence edge less the insulator's, and that for electrons is the insulator's conduction edge less the channel's. By our own rule, the glass's valence edge passes over one filled level for every 20 anions, which in oxides usually puts it 0.2 to 0.7 eV under the highest, and with nitrogen can put it further. Its conduction edge passes over up to as many empty levels that are spread over fewer than ten atoms.", "run_times": ["r²SCAN and HSE06 on the channel's crystal in our DFT code (8 atoms): 44 s on 16 vCPUs (Intel Xeon).", "melt, quench and vibrations of the glass with PET-MAD, 6 runs (99 atoms): 858 to 1,550 s each on 4 vCPUs (AMD EPYC, Intel Xeon).", "r²SCAN relaxation of the glass in our DFT code, 6 runs (99 atoms): 121 to 575 s each on 16 vCPUs (AMD EPYC, Intel Xeon).", "levels of the glass in our DFT code, once with HSE06 and twice with dielectric-dependent PBE0, 6 runs (99 atoms): 457 to 883 s each on 16 vCPUs (AMD EPYC, Intel Xeon).", "melt and quench of the insulator on the channel with PET-MAD, 10 runs (227 atoms): 602 to 954 s each on 16 vCPUs (AMD EPYC, Intel Xeon).", "r²SCAN relaxation of the stack in our DFT code, 10 runs (227 atoms): 292 to 661 s each on 16 vCPUs (AMD EPYC, Intel Xeon)."]}